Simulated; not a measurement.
{"formula": "Mg8Rh2Au", "space_group": "C2/m", "property": "electric field gradients and quadrupole couplings", "method": {"name": "r²SCAN", "program": "dft", "known_error": "These runs use's own PAW data, which differ from the ground state's."}, "notes": ["The gradients are for atoms at rest. Vzz is the tensor's principal value of largest size. A coupling is the size of eQVzz/h, for the isotope's tabulated quadrupole moment Q (Stone, IAEA, INDC(NDS)-0833, 2021). A site's number counts its element's sites in the structure's order.", "Spin–orbit coupling is left out, which can move the gradients at and beside Au. In our tests it moved some heavy elements' by next to nothing, and Bi's in Bi₂Se₃ by over half."], "caution": "Some of these results are doubtful; see the notes after them.", "structure": {"cell": {"a": 14.421, "b": 4.438, "c": 6.723, "beta": 112.88}, "sites": [["Mg", "4i", 0.1193, 0, 0.4507], ["Mg", "4i", 0.1751, 0, 0.9194], ["Mg", "4i", 0.3357, 0, 0.7726], ["Mg", "4i", 0.4653, 0, 0.2636], ["Rh", "4i", 0.2951, 0, 0.3449], ["Au", "2a", 0, 0, 0]], "relaxed_in": "r²SCAN", "starting_structure": "a calculated one from the Alexandria database"}, "values": {"sites": {"Mg1": {"Vzz_1e21_V_per_m2": 1.42, "asymmetry": 0.55, "isotope": "25Mg", "quadrupole_coupling_size_MHz": 6.82, "highest_NQR_line_MHz": 1.94}, "Mg2": {"Vzz_1e21_V_per_m2": -0.71, "asymmetry": 0.42, "isotope": "25Mg", "quadrupole_coupling_size_MHz": 3.42, "highest_NQR_line_MHz": 0.994}, "Mg3": {"Vzz_1e21_V_per_m2": -0.43, "asymmetry": 0.5, "isotope": "25Mg", "quadrupole_coupling_size_MHz": 2.05, "highest_NQR_line_MHz": 0.59}, "Mg4": {"Vzz_1e21_V_per_m2": -1.45, "asymmetry": 0.32, "isotope": "25Mg", "quadrupole_coupling_size_MHz": 6.99, "highest_NQR_line_MHz": 2.06}, "Rh": {"Vzz_1e21_V_per_m2": -1.13, "asymmetry": 0.91}, "Au": {"Vzz_1e21_V_per_m2": -13.6, "asymmetry": 0.91, "Vzz_axis": "at 43° to its shortest bond (to Mg)", "isotope": "197Au", "quadrupole_coupling_size_MHz": 179, "highest_NQR_line_MHz": 101}}}, "ground_state": {"method": "r²SCAN", "program": "dft", "energy_above_hull_meV_per_atom": 26, "magnetic_order": "none"}, "notes_on_the_results": {"notes": ["By Löwdin's projections in the DFT code, Au's d orbitals hold 9.82 electrons, and dxy + dx²−y² − (dxz + dyz)/2 − dz² is +0.01, with z along the axis of Vzz. These counts move charge from anions to cations, so they compare only between sites with like neighbours, and to about 0.03 electron. A positive imbalance makes Vzz more positive, but uneven p orbitals, which aren't counted, often outweigh it.", "The gradient at Au is less sure than the known error says. Those of linear gold(I) were 11 to 38% too small, and those of square-planar gold(III) up to 1.9 mm/s off, most of all where the measured one is near zero.", "At Mg1, Mg2, Mg3, Mg4 and Rh, a coarser mesh of k-points may change the gradient by up to a quarter, or by 0.04 × 10²¹ V/m² where it is small.", "Where the asymmetry is near 1, Vzz's sign and axis say little."]}, "run_times": {"this_property": ["r²SCAN single point with electric field gradients (11 atoms, 1,024 k-points): 2.6 min on 4 vCPUs (Intel Xeon).", "r²SCAN single point with electric field gradients on a coarser k-mesh as a check (11 atoms, 432 k-points): 1.7 min on 4 vCPUs (Intel Xeon).", "r²SCAN single point (11 atoms, 432 k-points): 14 s on 16 vCPUs (AMD EPYC).", "Together these used 21 vCPU-minutes."]}}